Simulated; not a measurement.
{"formula": "Ba3Er2P4S16", "space_group": "Pbcn", "property": "relaxed structure and ground state", "method": {"name": "r²SCANh", "program": "our DFT code", "in_general": "The crystal is relaxed with density functional theory in our DFT code, a plane-wave PAW code, using r²SCANh, a hybrid of r²SCAN with a tenth of exact exchange, with spin. DFT starts from a learned potential's guess (PET-MAD or PET-OMat) where that lies near the starting structure, and from the starting structure too where the guess goes far. A few collinear magnetic orders are tried wherever a moment survives, and the relaxation keeps the starting symmetry unless such an order lowers it. All this is at 0 K, for perfectly ordered crystals, without zero-point energy, spin–orbit coupling, a Hubbard U or long-range dispersion forces. Here r²SCAN relaxes each crystal first and searches its magnetic orders. r²SCANh then relaxes it again on a coarser k-mesh, and its energy is corrected to the usual mesh by the change that r²SCAN shows between the two. That leaves an error of about 2 meV per atom in an insulator, and up to 20 in a metal. Where both functionals give a crystal no moments and a gap of over 0.15 eV, and r²SCAN shows that the coarser mesh displaces its structure, that is corrected in the same way.", "caveats": ["Holding 4f in the core can leave false steps in formation energy against La and Lu, which keep it in the valence. We haven't measured them in r²SCANh. A frozen 4f shell overstates the lanthanides' contraction. In our r²SCAN tests against measured cells, insulators' volumes were typically 2% too large with Pr or Nd and 1 to 2% too small with Dy to Tm, against 0.5% too large with Y, La or Lu.", "Our PAW files hold the 4f electrons of Er in the core, as those of a trivalent ion, so its 4f moments and levels are left out unless a method treats that shell by name."]}, "notes": ["Er is calculated as trivalent, with its 4f electrons held in the core, so their moment and levels are left out. Its PAW file is pslibrary's, regenerated by Quantum ESPRESSO 7.5's atomic code with an added f projector that was set by agreement with VASP.", "Holding 4f in the core can leave false steps in formation energy against La and Lu, which keep it in the valence. We haven't measured them in r²SCANh. A frozen 4f shell overstates the lanthanides' contraction. In our r²SCAN tests against measured cells, insulators' volumes were typically 2% too large with Pr or Nd and 1 to 2% too small with Dy to Tm, against 0.5% too large with Y, La or Lu."], "structure": {"cell": {"a": 19.242, "b": 10.319, "c": 12.648}, "sites": [["Ba", "4c", 0, 0.117, 0.25], ["Ba", "8d", 0.2268, 0.2099, 0.6084], ["Er", "8d", 0.0732, 0.3722, 0.8874], ["P", "8d", 0.102, 0.4952, 0.1399], ["P", "8d", 0.131, 0.0647, 0.9512], ["S", "8d", 0.0161, 0.3884, 0.0985], ["S", "8d", 0.0322, 0.1218, 0.9152], ["S", "8d", 0.068, 0.3211, 0.6705], ["S", "8d", 0.1472, 0.0713, 0.112], ["S", "8d", 0.15, 0.1131, 0.3937], ["S", "8d", 0.151, 0.4343, 0.2698], ["S", "8d", 0.1664, 0.4954, 0.514], ["S", "8d", 0.1909, 0.2106, 0.8853]], "relaxed_in": "r²SCANh", "starting_structure": "a measured one from the Crystallography Open Database", "before_relaxation": {"space_group": "Pbcn", "cell": {"a": 19.078, "b": 10.241, "c": 12.568}, "sites": [["Ba", "4c", 0, 0.1194, 0.25], ["Ba", "8d", 0.2274, 0.2111, 0.6118], ["Er", "8d", 0.0734, 0.3715, 0.8872], ["P", "8d", 0.1023, 0.4947, 0.1401], ["P", "8d", 0.1311, 0.062, 0.9516], ["S", "8d", 0.0155, 0.3874, 0.0987], ["S", "8d", 0.0315, 0.1196, 0.9151], ["S", "8d", 0.0689, 0.3196, 0.6696], ["S", "8d", 0.1469, 0.0697, 0.1135], ["S", "8d", 0.15, 0.1176, 0.3943], ["S", "8d", 0.1518, 0.4326, 0.2702], ["S", "8d", 0.1676, 0.4948, 0.5137], ["S", "8d", 0.192, 0.2083, 0.8853]]}}, "values": {"volume_Å3_per_atom": 25.11, "density_g_per_cm3": 3.66, "band_gap_eV": 3.41, "least_direct_gap_eV": 3.42, "magnetic_order_without_4f_moments": "none"}, "measured": ["The calculation began from the structure of COD 4000671 (Klawitter et al., Chemistry of Materials, 2005, doi:10.1021/cm051860n)."], "notes_on_the_results": {"notes": ["Relaxed Ba₃Er₂P₄S₁₆: space group Pbcn, 100 atoms in the primitive cell, 25.11 Å³ per atom, 3.66 g/cm³", "Neighbours: Ba1 has 8 S (2 at 3.29, 2 at 3.36 and 4 at 3.41 Å) [distorted BaS₈ cube]. Ba2 has 9 S at 3.25 to 3.57 Å. Er has 8 S at 2.72 to 3.01 Å. P1 and P2 have 4 S at 2.00 to 2.07 Å. S1 and S3 have 1 P at 2.04 to 2.05 Å, 2 Er at 2.80 to 3.01 Å and 1 Ba at 3.36 to 3.41 Å. S2 and S6 have 1 P at 2.00 to 2.04 Å, 1 Er at 2.72 to 2.91 Å and 1 Ba at 3.29 to 3.45 Å. S4 has 1 P at 2.06 Å and 3 Ba (1 at 3.28, 1 at 3.31 and 1 at 3.36 Å). S5 has 1 P at 2.01 Å and 2 Ba at 3.25 and 3.41 Å. S7 and S8 have 1 P at 2.02 to 2.07 Å, 1 Er at 2.77 to 2.81 Å and 2 Ba at 3.25 to 3.57 Å. The shortest Ba–P distance is 3.90 Å.", "Formation energy: −1.411 eV per atom, from bcc Ba (space group Im-3m), hcp Er (space group P6_3/mmc), black P (space group Cmce; measured enthalpies usually start from red P or else from white P, which lies higher) and orthorhombic S₈ (space group Fddd).", "Magnetism: no moments. Er's 4f moment is left out, since its 4f electrons are held in the core.", "r²SCAN had relaxed the crystal to 25.16 Å³ per atom.", "Band gap (r²SCANh): 3.41 eV, indirect, from Γ to a point near k = (0.04, 0.29, 0.28). At their nearest, the two edges' k-points lie 0.22 Å⁻¹ apart. The least direct gap is 3.42 eV, at a point near k = (0, 0, 0.17). On this structure r²SCAN's gap is 2.77 eV, and its least direct gap is 2.79 eV. Here k is in the reciprocal axes of the conventional cell."]}, "run_times": {"this_calculation": ["The learned potential PET-OMat, first guess at the structure, which DFT may not use (100 atoms): 16 s on 4 vCPUs (AMD EPYC).", "Our DFT code, r²SCAN single point, 4 runs (100 atoms): from 19 s (2 k-points) to 3.3 min (18 k-points) on 16 vCPUs, summing to 8.3 min.", "Our DFT code, r²SCAN relaxation (100 atoms, 4 k-points, 6 steps): 1.9 min on 16 vCPUs (Intel Xeon).", "Our DFT code, r²SCANh relaxation (100 atoms, 2 k-points, 5 steps): 3.3 h on 32 vCPUs (Intel Xeon).", "Our DFT code, r²SCAN single point with band energies, 3 runs (100 atoms, 4 k-points): from 78 s (bands at 17 k-points) to 2.8 min (bands at 36 k-points) on 16 vCPUs (Intel Xeon), summing to 5.6 min.", "Our DFT code, r²SCANh single point with band energies (100 atoms, 2 k-points, bands at 2 k-points): 2.5 h on 32 vCPUs (Intel Xeon).", "Together these used 190 vCPU-hours."]}}